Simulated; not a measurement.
{"formula": "V2SeS3", "space_group": "Pm", "property": "orbital make-up of the electronic states", "method": {"name": "r²SCAN+rVV10, with Löwdin's projections of the states", "program": "our DFT code", "known_error": "In our tests on 61 crystals, our DFT code and VASP agreed within 0.05 eV on a centre and 1 point on a share nine times in ten, but another choice of orbitals often changes a share by 10 to 60% of itself, and typically moves a centre by 0.1 eV, or by 0.3 for an early metal's d and 0.7 for a metal's p."}, "notes": ["Our DFT code projects the states on free atoms' orbitals, made orthogonal by Löwdin's method, and our own script averages over energy, so counts and shares are approximate.", "A shell's centre is the mean energy of the middle 80% of its filled states, over all its element's atoms, and its marks are the means around their 10% and 90% points. Its count includes its share of the bonds, so a formally empty shell has one too.", "Energies are from the Fermi level, and states are counted down to −17 eV. A shell may have gaps between its marks, so its centre is a mean and needn't be a level. Weight in a distant band can pull a mark far out, and the centre too.", "Densities of states are of both spins, and are converged to about 5%, except beside narrow peaks and in dips. Those at the Fermi level are averaged over about 0.1 eV, so beside a steep edge they take in its tail.", "The rest of the states lies in shells that aren't named, such as most elements' outer s, or in no orbital, as between the atoms. Most metals' empty p shells aren't projected on, so their neighbours' counts and shares take in part of that weight.", "These states are calculated without spin–orbit coupling, which would split Se 4p.", "The remaining notes are on the crystal's structure and ground state.", "Without a U, r²SCAN+rVV10 can turn an insulating sulfide or selenide with moments into a metal, as r²SCAN did GaV₄S₈ in our tests, though most such metals had no gap in HSE06 either.", "r²SCAN+rVV10 can give a metal moments that are too large, or that the real one lacks, and can choose the wrong order."], "caution": "The crystal's structure or ground state is in some doubt; see the notes after the results.", "structure": {"cell": {"a": 5.782, "b": 3.266, "c": 5.821, "beta": 89.82}, "sites": [["V", "1a", 0, 0, 0], ["V", "1b", 0.459, 0.5, -0.0043], ["Se", "1a", 0.6515, 0, 0.7318], ["S", "1a", 0.315, 0, 0.2455], ["S", "1b", 0.1487, 0.5, 0.7452], ["S", "1b", 0.8107, 0.5, 0.2216]], "relaxed_in": "r²SCAN+rVV10", "starting_structure": "a calculated one from the Open Quantum Materials Database"}, "values": {"filled_shells": {"V 3d": {"electrons_per_atom": 3.7, "centre_eV": -2.79, "lower_mark_eV": -6.6, "upper_mark_eV": -0.6}, "Se 4p": {"electrons_per_atom": 4.3, "centre_eV": -3.01, "lower_mark_eV": -5.3, "upper_mark_eV": -1.1}, "S 3p": {"electrons_per_atom": 4.5, "centre_eV": -3.55, "lower_mark_eV": -5.4, "upper_mark_eV": -1.5}}, "states_at_the_fermi_level_per_eV_per_atom": 0.24, "mean_states_per_eV_per_atom_in_ranges_from_the_fermi_level": {"−1.5 to 0 eV": 0.45, "−0.3 to 0 eV": 0.25, "0 to 0.3 eV": 0.62, "0 to 1.5 eV": 0.72}, "shares_at_the_fermi_level_percent": {"V 3d": 68, "S 3p": 18, "Se 4p": 12, "the rest": 2}, "states_at_the_fermi_level_per_eV_per_atom_of_its_element": {"V 3d": 0.48, "Se 4p": 0.17, "S 3p": 0.088}}, "ground_state": {"method": "r²SCAN+rVV10", "program": "our DFT code", "energy_above_hull_meV_per_atom": 52, "magnetic_order": "ferromagnetic", "kind_of_order_is_decided_in_this_method": false}, "notes_on_the_results": {"notes": ["Within 1.5 eV of the Fermi level the density of states, per eV and atom and averaged over about 0.1 eV, is highest (1.18) at +0.90 eV. It stays above half of that from +0.12 to +1.18 eV. Within 1.5 eV of the Fermi level it is lowest (0.20) at −0.05 eV.", "The remaining notes are on the crystal's structure and ground state.", "The magnetic order is undecided, since the lowest states are too close to rank with confidence."]}, "run_times": {"this_property": ["Our DFT code, r²SCAN+rVV10 single point with density of states (6 atoms, 396 k-points, 2,640-point k-mesh for the density of states, spin-polarised): 85 s on 16 vCPUs (AMD EPYC)."]}}